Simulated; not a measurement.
{"formula": "Ca3GaSn3", "space_group": "C2/m", "property": "relaxed structure and formation energy", "method": {"name": "r²SCAN", "program": "dft", "known_error": "On alloys and other crystals with few anions or none in our tests, it missed measured formation enthalpies by 0.05 eV per atom and volumes by 1.5% on average. Its competing phases and elements may have used any of our builds. Put on one zero, their energies agreed within 0.13 meV per atom in nine of ten, but about one magnetic run in fifty ended in another state."}, "notes": ["A learned potential took the relaxation's first steps, and DFT finished it. No distortion of lower symmetry was looked for, except any that an order of spins or orbitals brings, so the crystal may be unstable against one.", "The values with spin–orbit coupling rest on a further run, with no atom moved. All the others leave it out.", "The hull is built from a list of measured and predicted phases of these elements, in the same method. Most of those were relaxed by a learned potential and then loosely by DFT, which in a few left the potential's cell as it was.", "The states at the Fermi level are averaged over about 0.1 eV.", "A label such as Ca1 counts that element's sites, in the structure's order.", "The formation energy is relative to fcc Ca, α-Ga and grey Sn.", "Our list of phases has no other structure of this formula, so none was compared.", "r²SCAN puts grey tin, the reference for Sn, about 0.1 eV per atom too far below white tin, the metal (against the real difference in Mehl et al., arXiv:2010.07168). So a metal's formation energy can be about 0.1 eV too high for each Sn atom, as our fit to measured intermetallics also finds, with a wide scatter. That changes its energy above the hull only where elemental Sn is a competing phase."], "structure": {"cell": {"a": 11.537, "b": 4.74, "c": 15.023, "beta": 107.88}, "sites": [["Ca", "4i", 0.0157, 0, 0.3804], ["Ca", "4i", 0.1034, 0, 0.9229], ["Ca", "4i", 0.2245, 0, 0.2292], ["Ga", "4i", 0.2867, 0, 0.6125], ["Sn", "4i", 0.3515, 0, 0.4491], ["Sn", "4i", 0.3855, 0, 0.9234], ["Sn", "4i", 0.4926, 0, 0.7697]], "relaxed_in": "r²SCAN", "before_relaxation": {"source": "a calculated one from the Alexandria database", "space_group": "C2/m", "cell": {"a": 11.617, "b": 4.747, "c": 15.081, "beta": 107.61}, "sites": [["Ca", "4i", 0.0143, 0, 0.3792], ["Ca", "4i", 0.1049, 0, 0.9233], ["Ca", "4i", 0.2237, 0, 0.2291], ["Ga", "4i", 0.2862, 0, 0.6159], ["Sn", "4i", 0.3549, 0, 0.4517], ["Sn", "4i", 0.3852, 0, 0.9236], ["Sn", "4i", 0.4963, 0, 0.7713]]}}, "values": {"formation_energy_eV_per_atom": -0.638, "energy_above_hull_meV_per_atom": 46, "cohesive_energy_eV_per_atom": 3.33, "band_gap_eV": 0.0, "states_at_fermi_level_per_eV_per_atom": 0.37, "unenhanced_sommerfeld_coefficient_mJ_per_K2_per_mol_of_atoms": 0.86, "density_g_per_cm3": 4.64, "volume_Å3_per_atom": 27.92, "magnetic_order": "none", "formation_energy_with_spin_orbit_eV_per_atom": -0.639, "band_gap_with_spin_orbit_eV": 0.0, "states_at_fermi_level_with_spin_orbit_per_eV_per_atom": 0.36, "dimensions_of_bonding": 3, "is_polar": false, "nearest_neighbours_Å": {"Ga–Sn": 2.78, "Sn–Sn": 2.92, "Ca–Sn": 3.18}, "neighbours": {"Ca1": "7 Sn at 3.25 to 3.69 Å, 3 Ga (2 at 3.27 and 1 at 3.52 Å) and 2 Ca at 3.72 and 3.78 Å", "Ca2": "7 Sn (1 at 3.25, 4 at 3.28 and 2 at 3.46 Å) and 2 Ca at 3.77 and 3.80 Å", "Ca3": "6 Sn at 3.18 to 3.45 Å, 2 Ga at 3.39 Å and 2 Ca at 3.77 and 3.78 Å", "Ga": "4 Sn (1 at 2.78, 1 at 2.79 and 2 at 2.85 Å) and 5 Ca (2 at 3.27, 2 at 3.39 and 1 at 3.52 Å)", "Sn1": "3 Ga (1 at 2.78 and 2 at 2.85 Å), 6 Ca at 3.18 to 3.69 Å and 1 Sn at 3.30 Å", "Sn2": "2 Sn at 2.92 and 2.93 Å (97° apart) and 7 Ca at 3.25 to 3.46 Å", "Sn3": "1 Ga at 2.79 Å, 1 Sn at 2.93 Å and 7 Ca at 3.25 to 3.45 Å"}, "shortest_distances_of_other_pairs_Å": {"Ga–Ga": 4.0}, "lowest_mixture_of_other_formulas": [{"formula": "CaSn", "space_group": "Cmcm", "share_of_atoms": 0.571, "formation_energy_eV_per_atom": -0.75, "structure_is_from": "the Materials Project"}, {"formula": "CaGaSn", "space_group": "P6_3/mmc", "share_of_atoms": 0.429, "formation_energy_eV_per_atom": -0.595, "structure_is_from": "the Materials Project"}], "energy_above_that_mixture_meV_per_atom": 46}, "notes_on_the_results": {"notes": ["No lower state came from starting with parallel or opposed spins."]}, "run_times": {"relaxation_and_ground_state": ["The learned potential PET-MAD, first guess at the structure, which DFT may not use (14 atoms): 12 s on 4 vCPUs (AMD EPYC).", "r²SCAN single point (14 atoms, 30 k-points, spin-polarised): 34 s on 4 vCPUs (AMD EPYC).", "r²SCAN single point, 11 runs: from 8 s (14 atoms, 120 k-points, light settings) to 32 s (28 atoms, 60 k-points, spin-polarised, light settings) on 16 vCPUs (AMD EPYC), summing to 3.4 min.", "r²SCAN relaxation (14 atoms, 120 k-points, 6 steps): 25 s on 16 vCPUs (AMD EPYC).", "r²SCAN single point with band energies (14 atoms, 120 k-points, bands at 178 k-points): 34 s on 16 vCPUs (AMD EPYC).", "r²SCAN single point with density of states (14 atoms, 54 k-points, 432-point k-mesh for the density of states): 15 s on 16 vCPUs (AMD EPYC).", "r²SCAN+SOC single point with density of states (14 atoms, 54 k-points, 432-point k-mesh for the density of states): 83 s on 16 vCPUs (AMD EPYC).", "Together these used 99 vCPU-minutes."]}}